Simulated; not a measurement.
{"formula": "ZnTa2O6", "space_group": "P321", "property": "infrared spectrum", "method": {"name": "r²SCAN, from the harmonic vibrations at Γ and the Born charges", "program": "dft", "known_error": "In our tests of r²SCAN on 200 measured infrared and Raman lines of 41 crystals, half of the frequencies were within 1.6% and nine in ten within 7%, soft ones worst, but no intensity was compared with a measurement."}, "notes": ["By symmetry, the optical modes are 12A1, seen in Raman spectra alone; 14A2, seen in infrared spectra alone; and 26E, seen in both Raman and infrared spectra.", "Only a few kinds of bond are examined in naming a mode's motion, so it may also stretch others.", "The lines are at their harmonic, transverse frequencies. Stability away from Γ wasn't calculated. Intensities are areas, averaged over directions and for a mole of the formula as it's written. A relative one has the largest as 100, and is null where symmetry forbids the line. Brackets give the direction of the field that is absorbed. Only the main shares of the kinetic energy are given.", "The values leave out spin–orbit coupling.", "The remaining notes are on the crystal's structure and ground state.", "In a wide-gap oxide of Ti, V, Nb, Ta, Mo or W, the gap in r²SCAN is typically 0 to 15% below the measured edge of absorption, by our tests."], "values": {"infrared_active_lines": 40, "strongest_line_cm-1": 174, "its_intensity_km_per_mol": 2775, "total_intensity_km_per_mol": 13657, "highest_polar_longitudinal_frequency_cm-1": 842, "lines": [{"frequency_cm-1": 69, "symmetry": "A2 (∥ c)", "relative_intensity": 3, "raman_active": false, "kinetic_energy": "Ta 95%"}, {"frequency_cm-1": 95, "symmetry": "A2 (∥ c)", "relative_intensity": 0, "raman_active": false, "kinetic_energy": "Zn 74%, Ta 23%"}, {"frequency_cm-1": 99, "symmetry": "A1", "relative_intensity": null, "raman_active": true, "kinetic_energy": "Ta 92%"}, {"frequency_cm-1": 103, "symmetry": "E (⊥ c)", "relative_intensity": 0, "raman_active": true, "kinetic_energy": "Ta 59%, Zn 33%"}, {"frequency_cm-1": 112, "symmetry": "E (⊥ c)", "relative_intensity": 0, "raman_active": true, "kinetic_energy": "Ta 62%, Zn 30%"}, {"frequency_cm-1": 127, "symmetry": "A1", "relative_intensity": null, "raman_active": true, "kinetic_energy": "Zn 92%"}, {"frequency_cm-1": 141, "symmetry": "E (⊥ c)", "relative_intensity": 2, "raman_active": true, "kinetic_energy": "Ta 84%"}, {"frequency_cm-1": 147, "symmetry": "E (⊥ c)", "relative_intensity": 0, "raman_active": true, "kinetic_energy": "Ta 87%"}, {"frequency_cm-1": 148, "symmetry": "A2 (∥ c)", "relative_intensity": 2, "raman_active": false, "kinetic_energy": "Zn 70%, Ta 26%"}, {"frequency_cm-1": 174, "symmetry": "A2 (∥ c)", "relative_intensity": 100, "raman_active": false, "kinetic_energy": "O 75%"}, {"frequency_cm-1": 194, "symmetry": "E (⊥ c)", "relative_intensity": 3, "raman_active": true, "kinetic_energy": "Ta 75%"}, {"frequency_cm-1": 206, "symmetry": "E (⊥ c)", "relative_intensity": 1, "raman_active": true, "kinetic_energy": "Zn 67%, Ta 24%"}, {"frequency_cm-1": 219, "symmetry": "A1", "relative_intensity": null, "raman_active": true, "kinetic_energy": "Ta 86%"}, {"frequency_cm-1": 219, "symmetry": "A2 (∥ c)", "relative_intensity": 7, "raman_active": false, "kinetic_energy": "Ta 76%, O 19%"}, {"frequency_cm-1": 221, "symmetry": "E (⊥ c)", "relative_intensity": 3, "raman_active": true, "kinetic_energy": "Zn 55%, Ta 23%, O 22%"}, {"frequency_cm-1": 228, "symmetry": "E (⊥ c)", "relative_intensity": 4, "raman_active": true, "kinetic_energy": "Zn 54%, Ta 26%, O 20%"}, {"frequency_cm-1": 233, "symmetry": "A2 (∥ c)", "relative_intensity": 0, "raman_active": false, "kinetic_energy": "Ta 63%, O 20%, Zn 17%"}, {"frequency_cm-1": 242, "symmetry": "E (⊥ c)", "relative_intensity": 28, "raman_active": true, "kinetic_energy": "O 86%"}, {"frequency_cm-1": 248, "symmetry": "E (⊥ c)", "relative_intensity": 36, "raman_active": true, "kinetic_energy": "O 81%"}, {"frequency_cm-1": 271, "symmetry": "E (⊥ c)", "relative_intensity": 73, "raman_active": true, "kinetic_energy": "O 85%"}, {"frequency_cm-1": 275, "symmetry": "A2 (∥ c)", "relative_intensity": 0, "raman_active": false, "kinetic_energy": "O 86%"}, {"frequency_cm-1": 278, "symmetry": "A1", "relative_intensity": null, "raman_active": true, "kinetic_energy": "O 97%"}, {"frequency_cm-1": 290, "symmetry": "E (⊥ c)", "relative_intensity": 1, "raman_active": true, "kinetic_energy": "O 82%"}, {"frequency_cm-1": 326, "symmetry": "A2 (∥ c)", "relative_intensity": 0, "raman_active": false, "kinetic_energy": "O 95%"}, {"frequency_cm-1": 345, "symmetry": "E (⊥ c)", "relative_intensity": 0, "raman_active": true, "kinetic_energy": "O 95%"}, {"frequency_cm-1": 348, "symmetry": "A1", "relative_intensity": null, "raman_active": true, "kinetic_energy": "O 97%"}, {"frequency_cm-1": 356, "symmetry": "E (⊥ c)", "relative_intensity": 0, "raman_active": true, "kinetic_energy": "O 92%"}, {"frequency_cm-1": 378, "symmetry": "E (⊥ c)", "relative_intensity": 0, "raman_active": true, "kinetic_energy": "O 90%"}, {"frequency_cm-1": 380, "symmetry": "A2 (∥ c)", "relative_intensity": 0, "raman_active": false, "kinetic_energy": "O 95%"}, {"frequency_cm-1": 395, "symmetry": "E (⊥ c)", "relative_intensity": 0, "raman_active": true, "kinetic_energy": "O 96%"}, {"frequency_cm-1": 403, "symmetry": "E (⊥ c)", "relative_intensity": 0, "raman_active": true, "kinetic_energy": "O 98%"}, {"frequency_cm-1": 404, "symmetry": "A2 (∥ c)", "relative_intensity": 4, "raman_active": false, "kinetic_energy": "O 97%"}, {"frequency_cm-1": 412, "symmetry": "A1", "relative_intensity": null, "raman_active": true, "kinetic_energy": "O 100%", "motion": "stretches Ta–O"}, {"frequency_cm-1": 417, "symmetry": "E (⊥ c)", "relative_intensity": 7, "raman_active": true, "kinetic_energy": "O 98%"}, {"frequency_cm-1": 445, "symmetry": "E (⊥ c)", "relative_intensity": 2, "raman_active": true, "kinetic_energy": "O 98%"}, {"frequency_cm-1": 455, "symmetry": "E (⊥ c)", "relative_intensity": 19, "raman_active": true, "kinetic_energy": "O 98%"}, {"frequency_cm-1": 455, "symmetry": "A1", "relative_intensity": null, "raman_active": true, "kinetic_energy": "O 99%"}, {"frequency_cm-1": 466, "symmetry": "A1", "relative_intensity": null, "raman_active": true, "kinetic_energy": "O 99%"}, {"frequency_cm-1": 466, "symmetry": "A2 (∥ c)", "relative_intensity": 45, "raman_active": false, "kinetic_energy": "O 98%", "motion": "stretches Ta–O"}, {"frequency_cm-1": 507, "symmetry": "A2 (∥ c)", "relative_intensity": 20, "raman_active": false, "kinetic_energy": "O 95%", "motion": "stretches Ta–O"}, {"frequency_cm-1": 524, "symmetry": "A1", "relative_intensity": null, "raman_active": true, "kinetic_energy": "O 98%", "motion": "stretches Ta–O"}, {"frequency_cm-1": 526, "symmetry": "E (⊥ c)", "relative_intensity": 30, "raman_active": true, "kinetic_energy": "O 98%", "motion": "stretches Ta–O"}, {"frequency_cm-1": 574, "symmetry": "E (⊥ c)", "relative_intensity": 38, "raman_active": true, "kinetic_energy": "O 97%", "motion": "stretches Ta–O"}, {"frequency_cm-1": 584, "symmetry": "A2 (∥ c)", "relative_intensity": 21, "raman_active": false, "kinetic_energy": "O 96%", "motion": "stretches Ta–O"}, {"frequency_cm-1": 621, "symmetry": "A1", "relative_intensity": null, "raman_active": true, "kinetic_energy": "O 96%", "motion": "stretches Ta–O"}, {"frequency_cm-1": 623, "symmetry": "E (⊥ c)", "relative_intensity": 30, "raman_active": true, "kinetic_energy": "O 97%", "motion": "stretches Ta–O"}, {"frequency_cm-1": 636, "symmetry": "E (⊥ c)", "relative_intensity": 7, "raman_active": true, "kinetic_energy": "O 96%", "motion": "stretches Ta–O"}, {"frequency_cm-1": 677, "symmetry": "A1", "relative_intensity": null, "raman_active": true, "kinetic_energy": "O 97%", "motion": "stretches Ta–O"}, {"frequency_cm-1": 695, "symmetry": "A2 (∥ c)", "relative_intensity": 1, "raman_active": false, "kinetic_energy": "O 93%", "motion": "stretches Ta–O"}, {"frequency_cm-1": 833, "symmetry": "E (⊥ c)", "relative_intensity": 0, "raman_active": true, "kinetic_energy": "O 97%", "motion": "stretches Ta–O"}, {"frequency_cm-1": 841, "symmetry": "E (⊥ c)", "relative_intensity": 0, "raman_active": true, "kinetic_energy": "O 97%", "motion": "stretches Ta–O"}, {"frequency_cm-1": 887, "symmetry": "A1", "relative_intensity": null, "raman_active": true, "kinetic_energy": "O 99%", "motion": "stretches Ta–O"}]}, "structure": {"cell": {"a": 8.702, "c": 4.572}, "sites": [["Zn", "1a", 0, 0, 0], ["Zn", "2d", "1/3", "2/3", 0.4902], ["Ta", "3e", 0.6371, 0, 0], ["Ta", "3f", 0.3027, 0, 0.5], ["O", "6g", 0.0995, 0.541, 0.7392], ["O", "6g", 0.111, 0.8786, 0.7624], ["O", "6g", 0.2105, 0.7805, 0.2557]], "relaxed_in": "r²SCAN", "starting_structure": "a calculated one from the Alexandria database"}, "ground_state": {"method": "r²SCAN", "program": "dft", "energy_above_hull_meV_per_atom": 17, "magnetic_order": "none"}, "notes_on_the_results": {"notes": ["The Born charges, as means over directions and each element's atoms, are 2.57 for Zn, 7.13 for Ta and −2.80 for O. A line's dipole needn't follow from the mean Born charges, since their principal values run from −5.23 to −1.26 for O.", "The remaining notes are on the crystal's structure and ground state.", "The crystal lies 17 meV per atom above another structure of this formula, a measured one (COD 2002311) in space group Pbcn."]}, "run_times": {"this_property": ["r²SCAN DFPT Γ-point phonons, permittivity and Born charges with their ground state (27 atoms, 36 k-points, further k-points of its own for the field's response): 83 s on 16 vCPUs (AMD EPYC)."]}}